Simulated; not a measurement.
{"series": "Ir(MeCp)(cod)* → Ir(MeCp)* + cod* (MeCp is methylcyclopentadienyl, C6H7) (cod is 1,5-cyclooctadiene, C8H12) on Ir(211)", "what_changes": "the layer that covers the face", "about": "These values are gathered from the members' own records, and the series may have further members that aren't given here. A pair of members is compared in the methods that have both. The methods disagree on it if two put it in opposite orders, each by more than any stated margin, and it's otherwise too close to tell if one is within that margin. Signs are counted likewise. A percentage is null where the mean size is within the margin. Agreement between methods doesn't show that they're right.", "quantities": [{"quantity": "the top above the free molecule, in eV", "methods_and_checks": ["Plane-wave PAW DFT. rev-vdW-DF2 made the structures and vibrations, from starts that learned potentials proposed, and r²SCAN+rVV10, optB88-vdW and RPBE are single points on those structures. optB88-vdW is close kin to rev-vdW-DF2, so their agreement shows little. RPBE has no dispersion, so it binds large fragments too weakly, to the slab and to each other. A star marks what is adsorbed. Energies are electronic, with no zero-point energy unless they say so. PET-MAD ran with D3 dispersion. A covered cell keeps its whole layer, and no barrier to getting through that is counted. Against 15 barriers of small molecules on Ru, Rh, Ir and NiAl, derived from measurements (three are those of functionals that match molecular beams, one of them RPBE), the mean absolute error was 0.41 eV (46% of the mean size) in rev-vdW-DF2, 0.50 (55%) in r²SCAN+rVV10, 0.35 (39%) in optB88-vdW and 0.16 (18%) in RPBE. On average rev-vdW-DF2 put the 7 from the gas 0.56 eV (77%) too low, the 5 splittings on the surface 0.29 eV (31%) too low and the 3 recombinations 0.28 eV (22%) too high. In rev-vdW-DF2, 29 differences between them of over 0.2 eV (0.87 on average) were 58% off, and 86% had the right sign. So rev-vdW-DF2 missed our pass mark (0.2 eV and 25%, with differences under 50% off and 85% right in sign). RPBE met it. Trends between faces are barely tested. No measured case had a halogen, a precursor or a large ligand, or was on Mo or a silicide. That check is of clean faces. Among spectators only two values were checked, water's binding among O on Ru and CO's barrier to burning among O on Rh (with 0.44 of a layer, against the measured 0.5), and the mean absolute error was 0.18 eV (20% of the mean size) in rev-vdW-DF2, 0.33 (37%) in r²SCAN+rVV10, 0.18 (21%) in optB88-vdW and 0.27 (30%) in RPBE. These are too few for a pass."], "members": [{"member": "none", "note": "The Ir–C distance is already 2.60 Å in the minimum before this saddle, which is past what counts as a bond. ", "rev-vdW-DF2": -3.58, "r²SCAN+rVV10": -4.35, "optB88-vdW": -3.43, "RPBE": -0.28}, {"member": "(MeCp)*, 2 in the cell, or 1.1 a nm² (MeCp is methylcyclopentadienyl, C6H7)", "note": "The Ir–C distance is already 2.64 Å in the minimum before this saddle, which is past what counts as a bond. Its own record lists doubts.", "rev-vdW-DF2": -2.85, "r²SCAN+rVV10": -3.6, "optB88-vdW": -2.7, "RPBE": 0.93}, {"member": "NH*, 14 in the cell, or 7.7 a nm²", "note": "Its own record lists doubts.", "rev-vdW-DF2": 0.59, "r²SCAN+rVV10": 0.26, "optB88-vdW": 0.2, "RPBE": 2.59}, {"member": "O*, 14 in the cell, or 7.7 a nm²", "note": "The reactants are still whole on both sides of this saddle, so it only changes how they're bound. Its own record lists doubts.", "rev-vdW-DF2": -1.16, "r²SCAN+rVV10": -1.64, "optB88-vdW": -1.56, "RPBE": 0.53}], "agreement": {"margin": 0.05, "all methods but RPBE": {"on_each_member's_sign": {"agree": 4, "disagree": 0}, "on_each_pair's_order": {"agree": 6, "disagree": 0}}, "all methods": {"on_each_member's_sign": {"agree": 2, "disagree": 2}, "on_each_pair's_order": {"agree": 5, "disagree": 1}}, "r²SCAN+rVV10 against rev-vdW-DF2": {"on_each_member's_sign": {"agree": 4, "disagree": 0}, "on_each_pair's_order": {"agree": 6, "disagree": 0}, "mean_difference": -0.582, "mean_absolute_difference_as_percent_of_the_mean_size": 28.5, "mean_absolute_difference_in_changes_between_members_as_percent_of_their_mean_size": 11.2}, "optB88-vdW against rev-vdW-DF2": {"on_each_member's_sign": {"agree": 4, "disagree": 0}, "on_each_pair's_order": {"agree": 6, "disagree": 0}, "mean_difference": -0.123, "mean_absolute_difference_as_percent_of_the_mean_size": 13.3, "mean_absolute_difference_in_changes_between_members_as_percent_of_their_mean_size": 15.4}, "RPBE against rev-vdW-DF2": {"on_each_member's_sign": {"agree": 2, "disagree": 2}, "on_each_pair's_order": {"agree": 5, "disagree": 1}, "mean_difference": 2.69, "mean_absolute_difference_as_percent_of_the_mean_size": 131.7, "mean_absolute_difference_in_changes_between_members_as_percent_of_their_mean_size": 53.3}}}]}